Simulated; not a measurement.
{"formula": "YGa2Sn", "space_group": "P4/mmm", "property": "relaxed structure and formation energy", "method": {"name": "r²SCAN", "program": "dft", "known_error": "On alloys and other crystals with few anions or none in our tests, it missed measured formation enthalpies by 0.05 eV per atom and volumes by 1.5% on average. Its competing phases and elements may have used any of our builds. Put on one zero, their energies agreed within 0.13 meV per atom in nine of ten, but about one magnetic run in fifty ended in another state."}, "notes": ["A learned potential took the relaxation's first steps, and DFT finished it. No distortion of lower symmetry was looked for, except any that an order of spins or orbitals brings, so the crystal may be unstable against one.", "The values with spin–orbit coupling rest on a further run, with no atom moved. All the others leave it out.", "The hull is built from a list of measured and predicted phases of these elements, in the same method. Most of those were relaxed by a learned potential and then loosely by DFT, which in a few left the potential's cell as it was.", "In our tests the cohesive energies of 22 transition metals missed by 0.4 eV per atom on average, and a compound carries its elements' errors in proportion.", "The states at the Fermi level are averaged over about 0.1 eV.", "The formation energy is relative to hcp Y (ferromagnetic in r²SCAN, unlike the real metal; the moments lower that metal by about 40 meV per Y atom), α-Ga and grey Sn.", "Our list of phases has no other structure of this formula, so none was compared.", "r²SCAN puts grey tin, the reference for Sn, about 0.1 eV per atom too far below white tin, the metal (against the real difference in Mehl et al., arXiv:2010.07168). So a metal's formation energy can be about 0.1 eV too high for each Sn atom, as our fit to measured intermetallics also finds, with a wide scatter. That changes its energy above the hull only where elemental Sn is a competing phase."], "structure": {"cell": {"a": 4.487, "c": 4.254}, "sites": [["Y", "1a", 0, 0, 0], ["Ga", "2e", 0, 0.5, 0.5], ["Sn", "1c", 0.5, 0.5, 0]], "relaxed_in": "r²SCAN", "before_relaxation": {"source": "a calculated one from the Alexandria database", "space_group": "P4/mmm", "cell": {"a": 4.484, "c": 4.33}, "sites": [["Y", "1a", 0, 0, 0], ["Ga", "2e", 0, 0.5, 0.5], ["Sn", "1c", 0.5, 0.5, 0]]}}, "values": {"formation_energy_eV_per_atom": -0.483, "energy_above_hull_meV_per_atom": 97, "cohesive_energy_eV_per_atom": 3.75, "band_gap_eV": 0.0, "states_at_fermi_level_per_eV_per_atom": 0.47, "unenhanced_sommerfeld_coefficient_mJ_per_K2_per_mol_of_atoms": 1.11, "density_g_per_cm3": 6.73, "volume_Å3_per_atom": 21.41, "magnetic_order": "none", "formation_energy_with_spin_orbit_eV_per_atom": -0.483, "band_gap_with_spin_orbit_eV": 0.0, "states_at_fermi_level_with_spin_orbit_per_eV_per_atom": 0.47, "dimensions_of_bonding": 3, "is_polar": false, "nearest_neighbours_Å": {"Ga–Sn": 3.09, "Y–Ga": 3.09}, "neighbours": {"Y": "8 Ga at 3.09 Å and 4 Sn at 3.17 Å [cuboctahedron]", "Ga": "4 Y at 3.09 Å, 4 Sn at 3.09 Å and 4 Ga at 3.17 Å [cuboctahedron]", "Sn": "8 Ga at 3.09 Å and 4 Y at 3.17 Å [cuboctahedron]"}, "lowest_mixture_of_other_formulas": [{"formula": "YGa2", "space_group": "P6/mmm", "share_of_atoms": 0.75, "formation_energy_eV_per_atom": -0.773, "structure_is_from": "the Materials Project"}, {"formula": "Sn", "share_of_atoms": 0.25}], "energy_above_that_mixture_meV_per_atom": 97}, "notes_on_the_results": {"notes": ["No moments survive from a start with parallel spins."]}, "run_times": {"relaxation_and_ground_state": ["The learned potential PET-MAD, first guess at the structure, which DFT may not use (4 atoms): 9 s on 4 vCPUs (AMD EPYC).", "r²SCAN single point, 3 runs (4 atoms): from 5 s (96 k-points, spin-polarised) to 8 s (360 k-points, spin-polarised, light settings) on 4 vCPUs (AMD EPYC), summing to 20 s.", "r²SCAN relaxation (4 atoms, 432 k-points, 5 steps): 13 s on 4 vCPUs (AMD EPYC).", "r²SCAN relaxation (4 atoms, 2,420 k-points, 6 steps): 14 s on 16 vCPUs (AMD EPYC).", "r²SCAN single point with band energies (4 atoms, 500 k-points, bands at 249 k-points): 10 s on 4 vCPUs (AMD EPYC).", "r²SCAN single point with density of states (4 atoms, 2,000 k-points): 14 s on 4 vCPUs (AMD EPYC).", "r²SCAN+SOC single point with density of states (4 atoms, 2,000 k-points): 17 s on 16 vCPUs (AMD EPYC).", "Together these used 13 vCPU-minutes."]}}